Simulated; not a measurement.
{"material": "Ta3Sb", "space_group": "Pm-3n (223)", "method": "Plane-wave PAW DFT in our DFT code, on a perfect, fully ordered crystal, which may really be disordered, or stable only at another pressure or temperature. The main method, r²SCAN, relaxed it at 0 K within its space group, and searched its primitive cell for a lower electronic or magnetic state. Its Fermi surface is in r²SCAN, PBEsol, LAK (the meta-GGA of Lebeda, Aschebrock and Kümmel), HSE06 and r²SCAN with spin–orbit coupling, all from that structure and any moments, with no further search. Spin–orbit coupling is left out unless it's named. The interpolated bands were cut into sheets at a row of energies, for a thermal mean at 295 K, and Chambers's formula was summed over the electrons' semiclassical orbits on them, without magnetic breakdown. Except in any section on phonons, the scattering isn't calculated. Every state is assumed to have either the same mean free path λ or the same relaxation time, whose size then cancels from the weak-field Hall coefficient. In r²SCAN, PBEsol, LAK and HSE06 the sheets are the program's coarser ones, since the run with the usual ones failed. The Hall tensors for assumed scattering in r²SCAN, PBEsol, LAK and HSE06, at 295 K, and any bands' parts of them, come instead from further runs, in which our own code summed the weak-field limit of Chambers's formula over the sheets' triangles, with no orbits. Those sheets were cut at the usual accuracy. In r²SCAN and HSE06 that sum took a denser row of energies, since its terms change sharply with energy.", "definitions": "The Hall tensor R is that of E = (R B) × J, and is negative for electrons. Its mean is a third of its trace. The Hall density is 1/|eR|, from that mean, and counts the carriers only for a single round pocket. ρλ is the resistivity times an equal path, and its mean is that of the mean conductivity. The Hall mobility is the size of the mean R over the mean resistivity, so in an anisotropic metal it mixes directions. It's left out where the anisotropy is extreme, or puts it above the mobility for every choice of axes. The ballistic conductance is per area of the named plane. x lies along a, y in the plane of a and b, and z at right angles to both.", "tests": "Our tests, as shares of a Hall tensor's largest component (or of 0.5e-10 m³/C, if that is more), for assumed scattering: in the main method, finer meshes and sheets moved about 4,000 metals' tensors at 0 K by a median 0.3%, about one in 100 by over 10%, and the worst by 56%. Our own sum over the triangles stands in for the orbits where the usual sheets failed, where ρλ differs over tenfold between directions, or where the tensors at 0 and 295 K lie very far apart. In PBEsol, VASP with BoltzTraP2 repeated 131 cells of up to 8 atoms within a median 2.5% for equal paths and 5% for equal times, though a tenth were over about 20% off, and the worst 73%. The finer settings moved the mean transverse magnetoresistance at 100 T nm by a median 0.3% of itself and up to 20%, where it's over 0.001%. HSE06's k-mesh is twice as coarse as the others', and neither it nor the phonons' meshes were tested.", "lab_check": "Our Hall coefficients missed their lab check, which was fixed beforehand for equal paths. In 15 nonmagnetic compounds at room temperature, two of them silicides and none an aluminide, the main method's differed from the measured ones by a median 59%, with one sign wrong, and 5 of 14 elements' signs were wrong too. For equal times the compounds' differed by 57%, with no sign wrong. With the phonons' own scattering they differed by 39%, with no sign wrong, in the 14 that gave a value. Most of the measurements are of films or were read off figures, and three doubtful ones were left out. Other studies of three of our worst misses, which we looked for only afterwards, differ from those used by up to tenfold and lie nearer to ours, so these figures may overstate our errors up to twofold.", "series": ["Crystals in Pm-3n with 2 Sb and 6 X in the primitive cell: Hall coefficients"], "doubts": ["Some of these results are doubtful; see the notes after them."], "with_the_phonons'_scattering": "Its phonons weren't calculated, so its stability is unchecked too.", "Hall_coefficient_at_295_K_for_assumed_scattering_1e-10_m3_C": {"r²SCAN": {"equal_mean_free_paths": 5.69, "equal_relaxation_times": 0.776}, "PBEsol": {"equal_mean_free_paths": 4.35, "equal_relaxation_times": 1.99}, "LAK": {"equal_mean_free_paths": 7.66, "equal_relaxation_times": 3.11}, "HSE06": {"equal_mean_free_paths": 6.62, "equal_relaxation_times": -0.967}, "r²SCAN with spin–orbit coupling": {"equal_mean_free_paths": 8.52, "equal_relaxation_times": 13.0}}, "its_mean_for_equal_paths": {"sign": "All 5 methods with a value have it positive, though they share that assumption.", "range_across_methods_1e-10_m3_C": 4.17, "as_percent_of_their_mean_size": 63.0, "equal_times_give_the_opposite_sign_in": ["HSE06"]}, "from_that_mean": {"r²SCAN": {"sign": "as of holes", "Hall_density_1e22_per_cm3": 1.1, "Hall_density_per_atom": 0.201, "Hall_mobility_for_each_nm_of_path_cm2_V_s": 1.86}, "PBEsol": {"sign": "as of holes", "Hall_density_1e22_per_cm3": 1.43, "Hall_density_per_atom": 0.262, "Hall_mobility_for_each_nm_of_path_cm2_V_s": 1.44}, "LAK": {"sign": "as of holes", "Hall_density_1e22_per_cm3": 0.815, "Hall_density_per_atom": 0.149, "Hall_mobility_for_each_nm_of_path_cm2_V_s": 2.5}, "r²SCAN with spin–orbit coupling": {"sign": "as of holes", "Hall_density_1e22_per_cm3": 0.732, "Hall_density_per_atom": 0.134, "Hall_mobility_for_each_nm_of_path_cm2_V_s": 1.76}}, "by_band_in_r²SCAN_for_equal_paths": {"about": "The bands near the Fermi level, upwards in energy, but for those with next to no part. Two that a screw axis sticks together on a face of the zone count as one.", "bands": [{"percent_of_the_conductivity": 3.5, "part_of_the_mean_Hall_coefficient_1e-10_m3_C": 2.46}, {"percent_of_the_conductivity": 4.4, "part_of_the_mean_Hall_coefficient_1e-10_m3_C": 2.73}, {"percent_of_the_conductivity": 49.0, "part_of_the_mean_Hall_coefficient_1e-10_m3_C": 9.76}, {"percent_of_the_conductivity": 27.1, "part_of_the_mean_Hall_coefficient_1e-10_m3_C": -4.06}, {"percent_of_the_conductivity": 8.6, "part_of_the_mean_Hall_coefficient_1e-10_m3_C": -2.41}, {"percent_of_the_conductivity": 3.7, "part_of_the_mean_Hall_coefficient_1e-10_m3_C": -1.41}, {"percent_of_the_conductivity": 3.6, "part_of_the_mean_Hall_coefficient_1e-10_m3_C": -1.39}]}, "magnetoresistance": {"about": "The rise of the resistivity in a field, in % and to no finer than 0.001, for equal paths. It depends only on the field times the path. A mean is over fields and currents along x, y and z. These values have no lab check.", "transverse_mean": {"r²SCAN": {"100 T nm": 4.6, "1000 T nm": 100.0}, "PBEsol": {"100 T nm": 4.0, "1000 T nm": 92.0}, "LAK": {"100 T nm": 4.7, "1000 T nm": 110.0}, "HSE06": {"100 T nm": 5.0, "1000 T nm": 110.0}, "r²SCAN with spin–orbit coupling": {"100 T nm": 2.9, "1000 T nm": 98.0}}, "longitudinal_mean": {"r²SCAN": {"100 T nm": 1.4, "1000 T nm": 15.0}, "PBEsol": {"100 T nm": 1.0, "1000 T nm": 11.0}, "LAK": {"100 T nm": 1.4, "1000 T nm": 16.0}, "HSE06": {"100 T nm": 1.6, "1000 T nm": 18.0}, "r²SCAN with spin–orbit coupling": {"100 T nm": 0.43, "1000 T nm": 4.0}}}, "Fermi_surface": {"r²SCAN": {"rho_lambda_1e-16_ohm_m2": 30.5, "mean_speed_1e5_m_s": 4.11, "ballistic_conductance_1e15_S_m2": {"(001)": 0.235, "(110)": 0.245, "(111)": 0.253}}, "PBEsol": {"rho_lambda_1e-16_ohm_m2": 30.3, "mean_speed_1e5_m_s": 3.99, "ballistic_conductance_1e15_S_m2": {"(001)": 0.238, "(110)": 0.246, "(111)": 0.255}}, "LAK": {"rho_lambda_1e-16_ohm_m2": 30.6, "mean_speed_1e5_m_s": 4.07, "ballistic_conductance_1e15_S_m2": {"(001)": 0.235, "(110)": 0.245, "(111)": 0.252}}, "HSE06": {"rho_lambda_1e-16_ohm_m2": 31.4, "mean_speed_1e5_m_s": 4.62, "ballistic_conductance_1e15_S_m2": {"(001)": 0.227, "(110)": 0.239, "(111)": 0.247}}, "r²SCAN with spin–orbit coupling": {"rho_lambda_1e-16_ohm_m2": 48.5, "mean_speed_1e5_m_s": 3.16, "ballistic_conductance_1e15_S_m2": {"(001)": 0.148, "(110)": 0.152, "(111)": 0.161}}}, "at_0_K": {"Hall_coefficient_1e-10_m3_C": {"r²SCAN": {"equal_mean_free_paths": 5.45, "equal_relaxation_times": 1.09}, "r²SCAN with spin–orbit coupling": {"equal_mean_free_paths": 7.55, "equal_relaxation_times": 15.8}}, "largest_change_of_a_component_with_finer_meshes_and_sheets_in_r²SCAN": {"equal_mean_free_paths": {"1e-10_m3_C": 0.01, "percent_of_the_largest_component": 0.2}, "equal_relaxation_times": {"1e-10_m3_C": 0.016, "percent_of_the_largest_component": 1.5}}}, "copper_calculated_likewise": {"Hall_coefficient_at_295_K_1e-10_m3_C": {"with_the_phonons'_scattering": {"r²SCAN": -0.399, "PBEsol": -0.389, "RPBE": -0.477}, "equal_mean_free_paths": {"r²SCAN": -0.357, "PBEsol": -0.358, "LAK": -0.35, "HSE06": -0.375}, "equal_relaxation_times": {"r²SCAN": -0.452, "PBEsol": -0.453, "LAK": -0.444, "HSE06": -0.472}}, "transverse_magnetoresistance_at_100_T_nm_percent": {"r²SCAN": 0.027, "PBEsol": 0.027, "LAK": 0.027, "HSE06": 0.028}}, "structure_in_r²SCAN": {"conventional_cell": {"lengths_A": [5.2694, 5.2694, 5.2694], "angles_deg": [90.0, 90.0, 90.0]}, "primitive_vectors_A": [[5.2694, 0.0, 0.0], [0.0, 5.2694, 0.0], [0.0, 0.0, 5.2694]], "fractional_sites": [["Ta", 0.25, 0.0, 0.5], ["Ta", 0.75, 0.0, 0.5], ["Ta", 0.5, 0.25, 0.0], ["Ta", 0.5, 0.75, 0.0], ["Ta", 0.0, 0.5, 0.25], ["Ta", 0.0, 0.5, 0.75], ["Sb", 0.0, 0.0, 0.0], ["Sb", 0.5, 0.5, 0.5]]}, "notes_on_the_results": {"doubts": ["In r²SCAN its bands' parts of the mean Hall coefficient for equal paths nearly cancel, so unequal scattering could change even its sign."]}, "run_times": ["r²SCAN relaxation of the crystal, with a search for lower electronic states, in our DFT code (8 atoms): 57 s on 32 vCPUs (AMD EPYC 9755).", "r²SCAN Fermi sheets at 295 K, with their orbits in a magnetic field, in our DFT code, in which at least one calculation stopped for want of memory: 117 s on 16 vCPUs (Intel Xeon).", "r²SCAN Fermi sheets at 295 K, with their orbits in a magnetic field, in our DFT code (8 atoms): 56 s on 16 vCPUs (Intel Xeon).", "r²SCAN Fermi sheets at 0 K, with their orbits in a magnetic field, in our DFT code, 2 runs (8 atoms): 16 to 23 s each on 16 vCPUs (AMD EPYC, Intel Xeon).", "PBEsol Fermi sheets at 295 K, with their orbits in a magnetic field, in our DFT code, in which at least one calculation stopped for want of memory: 67 s on 16 vCPUs (Intel Xeon).", "PBEsol Fermi sheets at 295 K, with their orbits in a magnetic field, in our DFT code (8 atoms): 21 s on 16 vCPUs (AMD EPYC).", "LAK Fermi sheets at 295 K, with their orbits in a magnetic field, in our DFT code, in which at least one calculation stopped for want of memory: 57 s on 16 vCPUs (Intel Xeon).", "LAK Fermi sheets at 295 K, with their orbits in a magnetic field, in our DFT code (8 atoms): 46 s on 16 vCPUs (Intel Xeon).", "HSE06 Fermi sheets at 295 K, with their orbits in a magnetic field, in our DFT code, in which at least one calculation stopped for want of memory: 82 s on 16 vCPUs (Intel Xeon).", "HSE06 Fermi sheets at 295 K, with their orbits in a magnetic field, in our DFT code (8 atoms): 29 s on 16 vCPUs (AMD EPYC).", "r²SCAN with spin–orbit coupling Fermi sheets at 295 K, with their orbits in a magnetic field, in our DFT code (8 atoms): 107 s on 16 vCPUs (AMD EPYC).", "r²SCAN with spin–orbit coupling Fermi sheets at 0 K, with their orbits in a magnetic field, in our DFT code (8 atoms): 131 s on 16 vCPUs (Intel Xeon).", "r²SCAN Fermi sheets at 295 K, for the sum over their triangles, in our DFT code, 3 runs (8 atoms): 17 to 152 s each on 16 vCPUs (AMD EPYC, Intel Xeon).", "PBEsol Fermi sheets at 295 K, for the sum over their triangles, in our DFT code, 2 runs (8 atoms): 78 to 81 s each on 16 vCPUs (AMD EPYC, Intel Xeon).", "LAK Fermi sheets at 295 K, for the sum over their triangles, in our DFT code, 2 runs (8 atoms): 31 to 198 s each on 16 vCPUs (AMD EPYC, Intel Xeon).", "HSE06 Fermi sheets at 295 K, for the sum over their triangles, in our DFT code, 3 runs (8 atoms): 37 to 462 s each on 16 vCPUs (AMD EPYC, Intel Xeon)."]}